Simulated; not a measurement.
{"material": "amorphous SiO₂/largely crystalline HfO₂ with an oxide layer of 50% Sc and 50% Te", "family": "dipole layers between amorphous silica and largely crystalline hafnia", "design": {"dopant": "Sc", "codopant": "Te", "share": 50}, "added_cations_1e14_per_cm2": {"Sc": 3.63, "Te": 3.63}, "method": "Learned potentials made this structure. NEP89 quenched the two films, and PET-MAD relaxed them, and then, with every mass set to 25 u, melted the middle of the stack at 5000 K, held it at 3200 K for 4.5 ps, cooled it to 1400 K in 9 ps and then to 100 K, and relaxed it. r²SCAN at 500 eV (PAW, Γ point, dipole correction) then relaxed it for up to 12 steps, towards 0.12 eV/Å. Atoms tagged 0 stayed where the potentials put them, and those tagged 2 moved as one body. The undoped stacks' and crystalline oxides' values were calculated beforehand in the DFT code, with the same PAW files. A threshold shift is the vacuum step of a blank, which is the same stack with a layer of HfO₂, less this stack's.", "check_against_measurements": "This method missed its check: for six elements, differences between mean shifts were 0.32 V off, where 0.25 was allowed and predicting no change gives 0.44. That supports a large change's direction, and not its size. The other quantities are unchecked. Measured with Sc alone, in other stacks: −0.05 V for a whole film of its oxide, with fixed charge taken out (Adachi et al., ECS Transactions 11(4), 157, 2007). No measured shift was compared for Te.", "limits": "There is no silicon channel, gate metal or fixed charge, and the layer was put at the interface by hand. The potentials have no explicit long-range electrostatics. PET-MAD's energies favour large dipoles more than r²SCAN's do, so it probably exaggerates differences between layers. The slab's free faces can set its gap. The melt's height is fixed by an assumed volume for each oxide, which the added thickness mostly repeats.", "note": "This is one small glass. Its step scatters from glass to glass by 0.6 to 1.2 V, depending on the layer, so only the mean of many is a prediction. A state's shares are as the DFT code divides it among the atoms, and another division would give other shares.", "zero_of_the_shifts": "The blank only adds HfO₂ to HfO₂, which should shift nothing, yet its vacuum step lies 0.26 ± 0.05 V from that of the stack with no layer, for an unknown cause. So the zero of these shifts is unsure by about that much, and those from the blank were mostly more negative than the measured ones.", "threshold_shift_of_all_cells_V": {"mean": -0.511, "standard_error": 0.065, "cells": 126, "mean_from_the_stack_with_no_layer": -0.248}, "r2SCAN": {"vacuum_step_hafnia_less_silica_eV": -2.266, "slab_gap_eV": 3.896, "highest_filled_state_shares": {"O": 0.94, "Si": 0.02, "Hf": 0.0, "Sc": 0.04, "Te": 0.0}, "lowest_empty_state_shares": {"O": 0.41, "Si": 0.0, "Hf": 0.36, "Sc": 0.05, "Te": 0.18}, "threshold_shift_V": 0.976, "largest_force_left_eV_per_angstrom": 0.068, "dopants": {"Sc": {"effective_coordination_number": 4.25, "oxygen_bond_angstrom": 2.048, "share_of_its_oxygens_on_Si": 0.35, "share_of_its_oxygens_on_Hf": 0.47}, "Te": {"effective_coordination_number": 3.11, "oxygen_bond_angstrom": 1.894, "share_of_its_oxygens_on_Si": 0.23, "share_of_its_oxygens_on_Hf": 0.54}}, "Si_O_Si_bridges": 42, "oxygens_on_one_Si": 12, "O_O_bonds": 0}, "structure_from_the_learned_potentials": {"cell_angstrom": [10.5, 10.5, 30.0], "elements": "O Si O Si O O O Si Si Si Si O O O O O O O Si O O O O O O O O Si Si O O O Si Si Si Si O O O O O Si O Si Si O O Si O O O Si Si Si O O Si O O O O O O O O O O Si Si O O Si O O O Hf Hf O O O O Hf Hf O O Hf O O O Hf Hf O Hf O O O O O O Hf Hf Hf O Hf Hf O O O O O O O O O Hf Hf Hf O O O O Hf Hf O O O Hf O O Hf O Hf Hf O Hf O O O O Hf O O O O Sc O O O Sc O Te O O O Te O O O O Te O Te O Sc O Sc", "tags": "0001110010001000011100110010001011000011000011100001111111001111101111101221112211222212211111211122221112111111111222212222221111212121221222221111111111111111111111", "positions_angstrom": [[5.39, 8.342, 6.099], [2.246, 3.444, 6.183], [2.34, 6.485, 8.167], [3.566, 9.079, 11.025], [9.167, 5.143, 10.98], [5.679, 8.817, 14.034], [1.194, 2.421, 5.465], [0.856, 8.887, 6.681], [7.885, 4.36, 10.357], [4.861, 2.137, 6.797], [2.404, 6.354, 6.538], [0.125, 1.775, 7.79], [9.681, 9.219, 10.623], [1.341, 10.381, 6.244], [5.27, 7.155, 8.414], [6.27, 3.005, 6.809], [5.158, 4.375, 8.658], [3.389, 3.647, 10.453], [1.826, 0.962, 11.305], [5.164, 6.728, 12.473], [3.773, 2.955, 5.89], [7.704, 4.504, 8.693], [9.26, 6.295, 16.722], [6.21, 4.649, 13.738], [3.962, 6.274, 6.169], [1.108, 8.76, 8.278], [2.545, 8.075, 10.295], [6.443, 4.4, 7.662], [5.823, 9.786, 6.712], [7.312, 9.922, 6.124], [7.502, 0.291, 10.525], [1.628, 7.661, 5.943], [6.487, 5.819, 12.576], [6.907, 1.637, 11.205], [0.986, 2.712, 8.77], [5.941, 8.342, 9.27], [6.418, 5.698, 6.67], [5.719, 9.681, 8.341], [3.161, 0.133, 10.861], [0.613, 7.819, 12.555], [4.353, 1.982, 8.348], [0.433, 1.247, 6.287], [5.031, 0.62, 6.239], [8.786, 10.09, 6.676], [10.289, 9.174, 12.165], [5.068, 8.714, 10.568], [3.523, 8.819, 12.61], [1.553, 7.498, 9.18], [9.752, 8.802, 6.413], [9.444, 0.815, 5.824], [1.853, 4.984, 5.847], [2.634, 3.734, 11.905], [0.193, 5.118, 10.489], [4.469, 7.811, 13.463], [0.821, 10.478, 12.094], [2.121, 2.234, 12.282], [9.079, 10.185, 17.466], [5.595, 2.295, 10.504], [0.121, 3.906, 9.417], [8.699, 10.322, 8.292], [7.514, 8.286, 9.599], [6.655, 5.102, 11.134], [3.415, 7.002, 14.37], [0.43, 6.575, 9.849], [1.363, 1.666, 9.93], [2.088, 3.343, 7.781], [3.414, 4.311, 13.183], [8.395, 9.683, 9.765], [4.603, 3.09, 9.52], [8.005, 2.827, 10.9], [6.506, 1.246, 12.713], [5.295, 6.881, 6.812], [9.016, 3.919, 20.586], [7.786, 0.624, 24.531], [7.457, 9.374, 22.718], [2.184, 6.084, 20.493], [7.287, 9.447, 20.178], [0.915, 7.568, 20.971], [10.226, 0.629, 24.48], [4.929, 9.381, 22.521], [3.258, 2.64, 19.002], [7.276, 5.919, 17.174], [1.095, 4.124, 23.006], [2.534, 4.123, 24.533], [4.976, 7.629, 24.48], [8.931, 5.874, 24.106], [0.531, 2.305, 18.996], [7.785, 4.124, 24.535], [2.208, 2.374, 22.719], [9.742, 2.108, 20.523], [9.308, 5.868, 20.317], [2.204, 9.378, 19.62], [1.728, 3.959, 18.664], [6.245, 0.612, 20.913], [2.535, 0.623, 24.532], [3.171, 5.334, 18.959], [6.374, 0.221, 16.078], [0.858, 0.702, 20.918], [7.458, 2.376, 22.719], [3.68, 5.874, 24.107], [3.681, 9.373, 24.106], [6.345, 4.126, 23.008], [7.72, 5.753, 19.131], [5.088, 2.286, 20.147], [0.056, 9.328, 20.363], [2.207, 9.374, 22.718], [2.387, 0.678, 17.174], [3.647, 0.766, 20.516], [0.944, 7.398, 15.365], [8.732, 1.183, 17.045], [5.501, 2.438, 15.111], [5.73, 6.942, 18.072], [6.324, 7.778, 20.909], [3.782, 7.28, 20.604], [2.106, 0.89, 19.16], [1.094, 0.624, 23.007], [8.931, 2.375, 24.108], [10.226, 4.13, 24.477], [10.18, 2.382, 22.522], [7.756, 9.479, 18.17], [7.786, 7.624, 24.532], [1.095, 7.625, 23.004], [8.931, 9.374, 24.107], [2.535, 7.623, 24.53], [10.179, 9.384, 22.521], [10.179, 5.883, 22.521], [4.072, 9.271, 20.531], [8.952, 8.06, 20.254], [8.849, 0.302, 20.463], [5.879, 8.878, 17.137], [2.208, 5.873, 22.718], [6.963, 2.203, 16.704], [6.345, 7.624, 23.007], [6.189, 2.166, 18.465], [6.344, 0.624, 23.006], [5.7, 4.13, 20.696], [7.458, 5.874, 22.72], [10.226, 7.63, 24.477], [6.112, 4.399, 16.519], [3.68, 2.374, 24.108], [4.93, 2.38, 22.524], [4.975, 4.128, 24.479], [4.976, 0.626, 24.478], [4.929, 5.883, 22.523], [7.764, 8.293, 14.176], [3.983, 8.994, 16.559], [1.519, 4.196, 20.894], [7.706, 6.693, 13.131], [5.513, 0.48, 14.212], [1.063, 4.068, 16.783], [4.813, 4.218, 14.928], [7.045, 7.61, 16.032], [5.394, 9.448, 19.068], [10.388, 10.04, 18.444], [2.578, 9.956, 15.752], [1.357, 4.817, 11.643], [8.542, 3.762, 16.242], [0.147, 4.931, 14.32], [0.441, 5.706, 19.178], [0.053, 7.592, 16.944], [9.478, 9.121, 16.24], [10.296, 3.517, 15.463], [9.084, 9.374, 13.226], [5.472, 6.104, 19.961], [3.543, 0.515, 14.582], [1.48, 6.465, 13.676]]}, "structure_after_r2SCAN": {"cell_angstrom": [10.5, 10.5, 30.0], "elements": "O Si O Si O O O Si Si Si Si O O O O O O O Si O O O O O O O O Si Si O O O Si Si Si Si O O O O O Si O Si Si O O Si O O O Si Si Si O O Si O O O O O O O O O O Si Si O O Si O O O Hf Hf O O O O Hf Hf O O Hf O O O Hf Hf O Hf O O O O O O Hf Hf Hf O Hf Hf O O O O O O O O O Hf Hf Hf O O O O Hf Hf O O O Hf O O Hf O Hf Hf O Hf O O O O Hf O O O O Sc O O O Sc O Te O O O Te O O O O Te O Te O Sc O Sc", "tags": "0001110010001000011100110010001011000011000011100001111111001111101111101221112211222212211111211122221112111111111222212222221111212121221222221111111111111111111111", "positions_angstrom": [[5.39, 8.342, 6.099], [2.246, 3.444, 6.183], [2.34, 6.485, 8.167], [3.549, 9.099, 11.014], [9.18, 5.159, 10.985], [5.616, 8.971, 13.928], [1.194, 2.421, 5.465], [0.856, 8.887, 6.681], [7.901, 4.389, 10.346], [4.861, 2.137, 6.797], [2.404, 6.354, 6.538], [0.125, 1.775, 7.79], [9.702, 9.278, 10.578], [1.341, 10.381, 6.244], [5.27, 7.155, 8.414], [6.27, 3.005, 6.809], [5.158, 4.375, 8.658], [3.397, 3.653, 10.426], [1.842, 1.011, 11.312], [5.175, 6.842, 12.373], [3.773, 2.955, 5.89], [7.704, 4.504, 8.693], [9.222, 6.586, 16.524], [6.148, 4.827, 13.711], [3.962, 6.274, 6.169], [1.108, 8.76, 8.278], [2.54, 8.097, 10.279], [6.443, 4.4, 7.662], [5.823, 9.786, 6.712], [7.312, 9.922, 6.124], [7.493, 0.315, 10.509], [1.628, 7.661, 5.943], [6.487, 5.924, 12.514], [6.944, 1.68, 11.177], [0.986, 2.712, 8.77], [5.941, 8.342, 9.27], [6.418, 5.698, 6.67], [5.719, 9.681, 8.341], [3.177, 0.168, 10.902], [0.568, 7.935, 12.54], [4.353, 1.982, 8.348], [0.433, 1.247, 6.287], [5.031, 0.62, 6.239], [8.786, 10.09, 6.676], [10.265, 9.284, 12.124], [5.054, 8.754, 10.558], [3.414, 8.777, 12.591], [1.553, 7.498, 9.18], [9.752, 8.802, 6.413], [9.444, 0.815, 5.824], [1.853, 4.984, 5.847], [2.643, 3.772, 11.862], [0.2, 5.126, 10.478], [4.472, 7.87, 13.417], [0.808, 10.565, 12.098], [2.12, 2.294, 12.276], [9.029, 10.494, 17.189], [5.613, 2.322, 10.502], [0.121, 3.906, 9.417], [8.699, 10.322, 8.292], [7.508, 8.299, 9.627], [6.67, 5.139, 11.113], [3.526, 6.962, 14.354], [0.424, 6.588, 9.849], [1.391, 1.678, 9.923], [2.088, 3.343, 7.781], [3.474, 4.339, 13.115], [8.385, 9.702, 9.755], [4.614, 3.089, 9.508], [8.042, 2.856, 10.875], [6.592, 1.341, 12.705], [5.295, 6.881, 6.812], [9.012, 4.315, 20.381], [7.758, 1.019, 24.285], [7.43, 9.769, 22.471], [2.16, 6.483, 20.245], [7.256, 9.826, 19.925], [0.882, 7.963, 20.72], [10.199, 1.024, 24.234], [4.901, 9.776, 22.275], [3.239, 3.045, 18.773], [7.231, 6.176, 16.985], [1.067, 4.519, 22.76], [2.507, 4.518, 24.287], [4.948, 8.024, 24.233], [8.904, 6.269, 23.86], [0.507, 2.703, 18.766], [7.758, 4.519, 24.289], [2.18, 2.769, 22.472], [9.708, 2.495, 20.275], [9.286, 6.26, 20.103], [2.167, 9.782, 19.37], [1.696, 4.356, 18.419], [6.198, 0.979, 20.676], [2.508, 1.018, 24.286], [3.135, 5.731, 18.726], [6.278, 0.462, 15.926], [0.821, 1.096, 20.675], [7.43, 2.771, 22.473], [3.652, 6.269, 23.861], [3.653, 9.768, 23.86], [6.317, 4.521, 22.762], [7.697, 6.123, 18.942], [5.052, 2.662, 19.921], [0.027, 9.723, 20.1], [2.18, 9.769, 22.472], [2.442, 1.077, 16.95], [3.611, 1.156, 20.29], [1.061, 7.627, 15.383], [8.67, 1.47, 16.709], [5.374, 2.648, 14.981], [5.676, 7.226, 17.884], [6.306, 8.161, 20.678], [3.748, 7.679, 20.398], [2.089, 1.302, 18.925], [1.066, 1.019, 22.761], [8.904, 2.77, 23.862], [10.199, 4.525, 24.23], [10.153, 2.776, 22.276], [7.719, 9.801, 17.928], [7.758, 8.019, 24.286], [1.068, 8.02, 22.758], [8.903, 9.769, 23.861], [2.508, 8.018, 24.284], [10.152, 9.778, 22.275], [10.151, 6.278, 22.275], [4.028, 9.661, 20.299], [8.931, 8.449, 20.014], [8.811, 0.693, 20.205], [5.797, 9.15, 16.929], [2.18, 6.268, 22.472], [6.886, 2.511, 16.495], [6.317, 8.019, 22.76], [6.191, 2.457, 18.284], [6.317, 1.019, 22.76], [5.692, 4.5, 20.476], [7.43, 6.268, 22.474], [10.199, 8.024, 24.231], [6.058, 4.623, 16.412], [3.653, 2.768, 23.862], [4.902, 2.775, 22.278], [4.948, 4.523, 24.233], [4.948, 1.021, 24.232], [4.901, 6.278, 22.277], [7.708, 8.465, 14.028], [3.88, 9.28, 16.352], [1.489, 4.597, 20.654], [7.697, 6.819, 13.05], [5.424, 0.672, 14.099], [1.009, 4.36, 16.547], [4.68, 4.427, 14.818], [7.0, 7.861, 15.875], [5.348, 9.792, 18.832], [10.338, 10.423, 18.179], [2.476, 10.271, 15.602], [1.383, 4.846, 11.61], [8.494, 4.082, 16.096], [0.08, 5.217, 14.177], [0.406, 6.085, 18.925], [-0.016, 7.881, 16.831], [9.446, 9.374, 16.024], [10.214, 3.787, 15.284], [9.045, 9.549, 13.138], [5.446, 6.479, 19.76], [3.432, 0.698, 14.339], [1.477, 6.665, 13.673]]}, "run_times": ["melt and quench of 2 cells with the learned potential PET-MAD, 64 runs (166 atoms): 2,055 to 4,814 s each on 4 vCPUs (AMD EPYC, Intel Xeon).", "r²SCAN relaxation, 128 runs (166 atoms): 116 to 928 s each on 16 vCPUs (AMD EPYC, Intel Xeon).", "HSE06 single point, 4 runs (166 atoms): 445 to 542 s each on 16 vCPUs (AMD EPYC)."]}